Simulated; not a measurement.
{"material": "amorphous La₀.₈Ta₀.₂O₁.₇ on 4H-SiC", "family": "amorphous insulators on GaN and silicon carbide", "design": {"channel": "4H-SiC", "host": "La", "guest": "Ta", "share": 0.2, "nitrogen": 0}, "what": "one cell of amorphous La₀.₈Ta₀.₂O₁.₇", "formula": "La27Ta7O58", "method": "Quenched from the melt with the learned potential PET-MAD, which also gave the vibrations, and relaxed with its cell in r²SCAN (our DFT code). The gap with vibrations is from one snapshot, so its difference from the gap at rest is noisy. A gap is at Γ. It passes over one filled level for every 20 anions, and up to as many empty ones that are spread over fewer than ten atoms. The optical permittivity is from r²SCAN in VASP.", "check_against_measurements": {"summary": "Barriers for holes were compared with 18 photoemission values from three groups, mostly of simple oxides on GaN. A change of insulator within one group's values was 0.63 eV off, against 1.03 eV for predicting no change, but among the metal oxides alone it was hardly better than predicting no change. Barriers for electrons failed the same check (1.6 eV off, no better than no change), and oxynitrides, the interface's own dipole and the other properties are unchecked.", "properties": {"barrier for holes": {"bar": "missed, with an error in a change of 0.63 eV, where 0.5 was allowed and predicting no change gives 1.03", "least_change_taken_as_resolved": "0.65 eV"}}, "failed": {"barrier for electrons": "an error in a change of 1.63 eV, against a bar of 0.50 and 1.60 for predicting no change"}}, "known_limit": "Against 12 measured cases on GaN and SiC, ten of this method's conduction edges were within about 0.8 eV, as often high as low. MgO's was about 3 eV too low, and that of an oxide of Al and Ti 1.5 eV too high. So a change in the barrier for electrons between insulators was no better than predicting none.", "caveats": ["By our own rule, a cell is partly crystallised if its cations' strongest Bragg peak is over half a perfect crystal's. Glassy ones have 0.15 to 0.4 of it, and some lie between.", "The hybrid's gaps of these glasses can miss those of real films by about 2 eV either way. Silica's is 9.9 eV against a measured 8.9 (Afanas'ev and Stesmans, 2000), and MgO's barriers on GaN are 2.3 eV for holes and 0.1 for electrons, against a measured 1.2 and 2.8 (Supardan and colleagues, 2019)."], "quench_ps": 14.1, "partly_crystallised": false, "density_g_cm3": 6.562, "optical_permittivity_zz": 4.125, "gap_ev": {"r2scan": 3.855, "hse06": 4.873, "dielectric_dependent_pbe0": 5.555, "dielectric_dependent_pbe0_with_vibrations": 5.202}, "cations": {"La": {"anions_around": 6.926, "median_bond_angstrom": 2.489}, "Ta": {"anions_around": 5.714, "median_bond_angstrom": 1.962}}, "largest_force_left_ev_angstrom": 0.202, "structure_from_learned_potential": {"lattice_angstrom": [[11.418, 0.0, 0.0], [0.0, 11.418, 0.0], [0.0, 0.0, 11.418]], "sites_fractional": [["La", 0.5502, 0.1778, 0.5258], ["O", 0.4152, 0.8181, 0.6529], ["Ta", 0.781, 0.9469, 0.8026], ["La", 0.3015, 0.1689, 0.0265], ["O", 0.1035, 0.1525, 0.9379], ["La", 0.0577, 0.9476, 0.2722], ["Ta", 0.5267, 0.6776, 0.0095], ["La", 0.795, 0.457, 0.0111], ["O", 0.6454, 0.3101, 0.6457], ["La", 0.5432, 0.9592, 0.2331], ["O", 0.4412, 0.535, 0.9489], ["O", 0.9785, 0.1407, 0.2782], ["La", 0.511, 0.3884, 0.7871], ["O", 0.663, 0.741, 0.4729], ["O", 0.6888, 0.6608, 0.0007], ["O", 0.4923, 0.7328, 0.851], ["O", 0.6466, 0.3096, 0.3994], ["La", 0.3151, 0.6618, 0.2679], ["O", 0.6726, 0.3353, 0.8941], ["O", 0.1761, 0.2874, 0.4412], ["La", 0.7789, 0.4163, 0.5205], ["O", 0.9082, 0.0122, 0.702], ["La", 0.0816, 0.378, 0.2584], ["O", 0.0014, 0.9666, 0.0714], ["O", 0.4738, 0.0953, 0.1044], ["Ta", 0.3245, 0.1733, 0.7397], ["Ta", 0.0864, 0.7531, 0.5151], ["O", 0.1997, 0.6381, 0.5684], ["La", 0.0256, 0.1751, 0.5374], ["La", 0.2822, 0.6839, 0.7618], ["O", 0.4076, 0.0608, 0.3763], ["La", 0.5723, 0.6778, 0.65], ["O", 0.5097, 0.6052, 0.1749], ["La", 0.5387, 0.3987, 0.2504], ["O", 0.1979, 0.5248, 0.8702], ["O", 0.1553, 0.7823, 0.8882], ["Ta", 0.2808, 0.1747, 0.3662], ["La", 0.9516, 0.1584, 0.0587], ["O", 0.8226, 0.082, 0.9086], ["La", 0.6335, 0.16, 0.0035], ["O", 0.9647, 0.8669, 0.438], ["O", 0.7412, 0.814, 0.6965], ["O", 0.6517, 0.0333, 0.4001], ["O", 0.7009, 0.3046, 0.1443], ["O", 0.1565, 0.3656, 0.05], ["O", 0.1241, 0.8498, 0.6384], ["O", 0.4201, 0.5421, 0.6717], ["O", 0.183, 0.7955, 0.3802], ["O", 0.1837, 0.0525, 0.4376], ["O", 0.4644, 0.5685, 0.4003], ["La", 0.8821, 0.6632, 0.7365], ["La", 0.8889, 0.6205, 0.3109], ["O", 0.4753, 0.1694, 0.8409], ["La", 0.4803, 0.9444, 0.8116], ["O", 0.2173, 0.1745, 0.2188], ["O", 0.9476, 0.3299, 0.6604], ["O", 0.2068, 0.5133, 0.3373], ["O", 0.401, 0.2951, 0.3831], ["O", 0.9525, 0.5149, 0.1513], ["O", 0.963, 0.7617, 0.1859], ["O", 0.458, 0.7994, 0.3465], ["La", 0.0606, 0.6567, 0.0181], ["O", 0.3011, 0.314, 0.8634], ["O", 0.6859, 0.7796, 0.2385], ["O", 0.6963, 0.5459, 0.3292], ["O", 0.8914, 0.8358, 0.8772], ["O", 0.6588, 0.9288, 0.9195], ["O", 0.2472, 0.5887, 0.092], ["O", 0.3921, 0.3541, 0.0924], ["O", 0.7362, 0.0382, 0.1516], ["O", 0.1629, 0.1814, 0.7004], ["La", 0.3359, 0.9096, 0.4978], ["La", 0.0843, 0.9664, 0.8432], ["O", 0.7298, 0.5512, 0.6797], ["O", 0.6688, 0.0354, 0.6994], ["O", 0.3884, 0.2917, 0.6361], ["La", 0.7787, 0.1825, 0.3067], ["O", 0.3943, 0.0608, 0.6349], ["La", 0.808, 0.859, 0.0761], ["La", 0.7808, 0.9398, 0.5208], ["Ta", 0.5926, 0.681, 0.3365], ["La", 0.3127, 0.4554, 0.5102], ["O", 0.9091, 0.3115, 0.927], ["O", 0.4734, 0.8167, 0.0746], ["O", 0.2919, 0.0332, 0.8481], ["O", 0.9385, 0.5584, 0.8936], ["La", 0.7982, 0.2279, 0.7541], ["O", 0.9208, 0.4101, 0.3768], ["O", 0.8287, 0.1576, 0.512], ["Ta", 0.291, 0.4557, 0.0011], ["La", 0.08, 0.3478, 0.8313], ["O", 0.9567, 0.6496, 0.5323]]}, "structure_after_r2scan": {"lattice_angstrom": [[11.586, 0.113, -0.353], [0.113, 11.178, -0.232], [-0.353, -0.232, 11.634]], "sites_fractional": [["La", 0.566, 0.1795, 0.5294], ["O", 0.4127, 0.8243, 0.7004], ["Ta", 0.7935, 0.9541, 0.7649], ["La", 0.2858, 0.1663, 0.0359], ["O", 0.1021, 0.1229, 0.9358], ["La", 0.0632, 0.967, 0.3052], ["Ta", 0.5167, 0.6749, 0.0231], ["La", 0.818, 0.4822, 0.0026], ["O", 0.6518, 0.3301, 0.6519], ["La", 0.5517, 0.9725, 0.2352], ["O", 0.4207, 0.5391, 0.9456], ["O", 0.984, 0.169, 0.2151], ["La", 0.5169, 0.4049, 0.7982], ["O", 0.5751, 0.7723, 0.509], ["O", 0.6413, 0.6275, 0.9383], ["O", 0.4067, 0.773, 0.9398], ["O", 0.6636, 0.3086, 0.4123], ["La", 0.2904, 0.6706, 0.2738], ["O", 0.6782, 0.3511, 0.9069], ["O", 0.1877, 0.3046, 0.4392], ["La", 0.7887, 0.4372, 0.5302], ["O", 0.9233, 0.0527, 0.7214], ["La", 0.0657, 0.3612, 0.2586], ["O", 0.0209, 0.9078, 0.1132], ["O", 0.4663, 0.0683, 0.0701], ["Ta", 0.3344, 0.1847, 0.745], ["Ta", 0.0875, 0.7019, 0.4837], ["O", 0.1959, 0.62, 0.5932], ["La", 0.0342, 0.2046, 0.5388], ["La", 0.2965, 0.6692, 0.7844], ["O", 0.4222, 0.0606, 0.3942], ["La", 0.6097, 0.7012, 0.6985], ["O", 0.516, 0.6179, 0.1783], ["La", 0.5382, 0.4051, 0.2713], ["O", 0.1948, 0.5115, 0.8706], ["O", 0.1334, 0.7782, 0.8482], ["Ta", 0.293, 0.1758, 0.3833], ["La", 0.9452, 0.1011, 0.0308], ["O", 0.7651, 0.0706, 0.8994], ["La", 0.6224, 0.1863, 0.015], ["O", 0.9696, 0.7938, 0.3689], ["O", 0.7975, 0.8206, 0.6527], ["O", 0.6705, 0.0518, 0.3937], ["O", 0.6749, 0.3103, 0.1657], ["O", 0.1585, 0.3618, 0.0569], ["O", 0.0596, 0.8182, 0.6056], ["O", 0.4497, 0.5607, 0.6787], ["O", 0.2033, 0.8067, 0.4064], ["O", 0.2004, 0.0645, 0.4574], ["O", 0.4369, 0.5787, 0.3897], ["La", 0.9397, 0.6736, 0.7188], ["La", 0.8569, 0.6354, 0.2898], ["O", 0.4902, 0.183, 0.8361], ["La", 0.475, 0.9523, 0.8575], ["O", 0.233, 0.156, 0.2349], ["O", 0.9357, 0.3319, 0.6716], ["O", 0.1448, 0.5745, 0.3613], ["O", 0.4114, 0.3013, 0.3994], ["O", 0.9142, 0.4671, 0.1884], ["O", 0.8624, 0.6901, 0.0992], ["O", 0.4429, 0.8116, 0.3147], ["La", 0.0537, 0.7147, 0.009], ["O", 0.3002, 0.3053, 0.8818], ["O", 0.6903, 0.7936, 0.3093], ["O", 0.6778, 0.5625, 0.3711], ["O", 0.9074, 0.8637, 0.8679], ["O", 0.6637, 0.8657, 0.8326], ["O", 0.2322, 0.6013, 0.0917], ["O", 0.3917, 0.3637, 0.1057], ["O", 0.7319, 0.0396, 0.1411], ["O", 0.1692, 0.1874, 0.7027], ["La", 0.3661, 0.9014, 0.5159], ["La", 0.1063, 0.9712, 0.7825], ["O", 0.7637, 0.5768, 0.6835], ["O", 0.7002, 0.0498, 0.6554], ["O", 0.3808, 0.3132, 0.6519], ["La", 0.7953, 0.1925, 0.3011], ["O", 0.4021, 0.0699, 0.6401], ["La", 0.7687, 0.8551, 0.0307], ["La", 0.7978, 0.9141, 0.4733], ["Ta", 0.569, 0.6982, 0.3629], ["La", 0.3246, 0.4673, 0.5221], ["O", 0.9125, 0.297, 0.9408], ["O", 0.5827, 0.8254, 0.0785], ["O", 0.2967, 0.0473, 0.8472], ["O", 0.9531, 0.5691, 0.8926], ["La", 0.7905, 0.2403, 0.7694], ["O", 0.9258, 0.3282, 0.4127], ["O", 0.9266, 0.0542, 0.426], ["Ta", 0.2826, 0.4583, 0.0088], ["La", 0.0754, 0.3373, 0.8464], ["O", 0.9499, 0.6102, 0.5072]]}, "run_times": ["r²SCAN and HSE06 on the channel's crystal in our DFT code (8 atoms): 8 s on 16 vCPUs (Intel Xeon).", "melt, quench and vibrations of the glass with PET-MAD, 6 runs (92 atoms): 777 to 932 s each on 4 vCPUs (Intel Xeon).", "r²SCAN relaxation of the glass in our DFT code, 6 runs (92 atoms): 192 to 1,017 s each on 16 vCPUs (AMD EPYC, Intel Xeon).", "levels of the glass in our DFT code, once with HSE06 and twice with dielectric-dependent PBE0, 6 runs (92 atoms): 218 to 322 s each on 16 vCPUs (AMD EPYC).", "melt and quench of the insulator on the channel with PET-MAD, 10 runs (261 atoms): 638 to 2,493 s each on 16 vCPUs (AMD EPYC, Intel Xeon).", "r²SCAN relaxation of the stack in our DFT code, 10 runs (357 atoms): 313 to 777 s each on 16 vCPUs (AMD EPYC, Intel Xeon)."]}